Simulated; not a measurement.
{"formula": "La2Pd3ZnGa4", "space_group": "P-4m2", "property": "orbital make-up of the electronic states", "method": {"name": "r²SCAN, with Löwdin's projections of the states", "program": "our DFT code", "known_error": "In our tests on 61 crystals, our DFT code and VASP agreed within 0.05 eV on a centre and 1 point on a share nine times in ten, but another choice of orbitals often changes a share by 10 to 60% of itself, and typically moves a centre by 0.1 eV, or by 0.3 for an early metal's d and 0.7 for a metal's p."}, "notes": ["Our DFT code projects the states on free atoms' orbitals, made orthogonal by Löwdin's method, and our own script averages over energy, so counts and shares are approximate.", "A shell's centre is the mean energy of the middle 80% of its filled states, over all its element's atoms, and its marks are the means around their 10% and 90% points. Its count includes its share of the bonds, so a formally empty shell has one too.", "In our tests against measurement (in arXiv:1505.05245 and arXiv:2007.11150), r²SCAN put the d states of Zn and Cd 1.6 to 3.2 eV too high.", "Energies are from the Fermi level, and states are counted down to −12 eV, or −17 for La 5d, Zn 3d, Ga 4s and Ga 4p. A shell may have gaps between its marks, so its centre is a mean and needn't be a level. Weight in a distant band can pull a mark far out, and the centre too.", "Densities of states are of both spins, and are converged to about 5%, except beside narrow peaks and in dips. Those at the Fermi level are averaged over about 0.1 eV, so beside a steep edge they take in its tail.", "The rest of the states lies in shells that aren't named, such as most elements' outer s, or in no orbital, as between the atoms. Most metals' empty p shells aren't projected on, so their neighbours' counts and shares take in part of that weight.", "The d shell of La is wide enough to take in part of the neighbours' states, so its weight in the filled states and at the Fermi level can be too high.", "The f shell of La is empty in the free atom, so its count is mixed in from other states, and its weight in the filled states and at the Fermi level depends much on the projection."], "structure": {"cell": {"a": 4.378, "c": 10.252}, "sites": [["La", "2g", 0, 0.5, 0.2496], ["Pd", "1a", 0, 0, 0], ["Pd", "2g", 0, 0.5, 0.626], ["Zn", "1b", 0.5, 0.5, 0], ["Ga", "1c", 0.5, 0.5, 0.5], ["Ga", "1d", 0, 0, 0.5], ["Ga", "2g", 0, 0.5, 0.8697]], "relaxed_in": "r²SCAN", "starting_structure": "a calculated one from the Alexandria database"}, "values": {"filled_shells": {"La 5d": {"electrons_per_atom": 2.1, "centre_eV": -2.31, "lower_mark_eV": -6.7, "upper_mark_eV": -0.2}, "La 4f": {"electrons_per_atom": 0.2, "centre_eV": -1.66, "lower_mark_eV": -4.7, "upper_mark_eV": -0.2}, "Pd 4d": {"electrons_per_atom": 9.2, "centre_eV": -3.39, "lower_mark_eV": -4.7, "upper_mark_eV": -2.1}, "Zn 3d": {"electrons_per_atom": 9.9, "centre_eV": -7.4, "lower_mark_eV": -7.8, "upper_mark_eV": -6.9}, "Ga 4s": {"electrons_per_atom": 1.2, "centre_eV": -6.43, "lower_mark_eV": -8.3, "upper_mark_eV": -1.6}, "Ga 4p": {"electrons_per_atom": 2.2, "centre_eV": -2.49, "lower_mark_eV": -5.8, "upper_mark_eV": -0.3}}, "states_at_the_fermi_level_per_eV_per_atom": 0.69, "mean_states_per_eV_per_atom_in_ranges_from_the_fermi_level": {"−1.5 to 0 eV": 0.54, "−0.3 to 0 eV": 0.68, "0 to 0.3 eV": 0.56, "0 to 1.5 eV": 0.44}, "shares_at_the_fermi_level_percent": {"Ga 4p": 44, "La 5d": 31, "Pd 4d": 12, "La 4f": 3, "Ga 4s": 3, "the rest": 7}, "states_at_the_fermi_level_per_eV_per_atom_of_its_element": {"La 5d": 1.07, "La 4f": 0.11, "Pd 4d": 0.27, "Zn 3d": 0.018, "Ga 4s": 0.053, "Ga 4p": 0.75}}, "ground_state": {"method": "r²SCAN", "program": "our DFT code", "energy_above_hull_meV_per_atom": 21, "magnetic_order": "none"}, "notes_on_the_results": {"notes": ["Within 1.5 eV of the Fermi level the density of states, per eV and atom and averaged over about 0.1 eV, is highest (0.71) at −0.05 eV. Within 1.5 eV of the Fermi level it is lowest (0.36) at +1.20 eV."]}, "run_times": {"this_property": ["Our DFT code, r²SCAN single point with density of states (10 atoms, 256 k-points, 1,575-point k-mesh for the density of states): 34 s on 16 vCPUs (AMD EPYC)."]}}